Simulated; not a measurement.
{"formula": "Ba2MgWO6", "space_group": "Fm-3m", "property": "the phonon spectrum, its stability, and the vibrational entropy and zero-point energy", "method": {"name": "harmonic phonons, starting from the crystal as relaxed in r²SCAN", "program": "dft", "settings": {"functional": "PBEsol"}, "run_in": "PBEsol", "as_run": ["The crystal was first relaxed again in that method, from 13.35 to 13.14 Å³ per atom.", "The LO–TO splitting is from Born charges and ε∞ found by perturbation theory with PBEsol."], "by_quantity": ["standard entropy: PBEsol, harmonic, at 298 K, on the crystal relaxed again in that", "heat capacity: PBEsol, harmonic, at constant volume, at 298 K, on the crystal relaxed again in that", "highest phonon at Γ without LO–TO splitting: PBEsol, harmonic, on the crystal relaxed again in that"], "in_general": "Force constants come from frozen waves, after relaxing the crystal again if the functional is another, and the LO–TO splitting from Born charges. Anharmonicity is left out, so a structure that heat keeps stable can have imaginary modes. Soft modes depend strongly on the cell, and therefore on the functional. Nine in ten simple crystals' entropies lie within 6% of measured ones (76 tests; CRC Handbook; Robie and Hemingway, 1995). The DFT code gives the forces and Born charges. Our own scripts find the force constants and frequencies at the calculated wavevectors. phonopy interpolates between them, and the scripts sum over its modes."}, "notes": ["Harmonic phonons with PBEsol, by frozen waves at 6 distinct wavevectors, interpolated by phonopy from a superlattice that is at least 16 Å across. The crystal was first relaxed again in that method, from 13.35 to 13.14 Å³ per atom. The LO–TO splitting is from Born charges and ε∞ found by perturbation theory with PBEsol.", "Dispersion: every mode's frequency in cm⁻¹ along three lines from Γ, in the reciprocal axes of the conventional cell, up to the wave that doubles the primitive cell. A point with * is interpolated. At ζ = 0 the modes have the field of a long wave along that line."], "structure": {"cell": {"a": 8.113}, "sites": [["Ba", "8c", 0.25, 0.25, 0.25], ["Mg", "4a", 0, 0, 0], ["W", "4b", 0.5, 0.5, 0.5], ["O", "24e", 0.262, 0, 0]], "relaxed_in": "r²SCAN", "starting_structure": "a measured one from the Crystallography Open Database"}, "values": {"has_no_imaginary_phonon_by_PBEsol": true, "lowest_optical_phonon_at_Γ_(negative_if_imaginary)_by_PBEsol_in_cm⁻¹": 117, "highest_phonon_at_Γ_without_the_LO_shift_by_PBEsol_in_cm⁻¹": 806, "lowest_phonon_among_the_waves_that_double_the_cell_(negative_if_imaginary)_by_PBEsol_in_cm⁻¹": 78, "most_imaginary_phonon_(negative_or_0_if_there_is_none)_by_PBEsol_in_cm⁻¹": 0, "top_of_the_phonon_spectrum_by_PBEsol_in_cm⁻¹": 806, "mean_phonon_frequency_by_PBEsol_in_cm⁻¹": 317, "ratio_of_the_lowest_phonon_gap's_upper_edge_to_its_lower_(1_if_there_is_no_gap)_by_PBEsol": 1.13, "zero-point_energy_by_PBEsol_in_meV_per_atom": 58.9, "vibrational_entropy_at_298_K_by_PBEsol_in_J/(K·mol_of_atoms)": 22.7, "harmonic_heat_capacity_at_298_K_by_PBEsol_in_J/(K·mol_of_atoms)": 20.0}, "notes_on_the_results": {"notes": ["Structure in PBEsol: {\"group\": \"Fm-3m\", \"cell\": {\"a\": 8.069}, \"sites\": [[\"Ba\", \"8c\", 0.25, 0.25, 0.25], [\"Mg\", \"4a\", 0, 0, 0], [\"W\", \"4b\", 0.5, 0.5, 0.5], [\"O\", \"24e\", 0.261, 0, 0]]} Neighbours: Ba has 12 O at 2.85 Å [BaO₁₂ cuboctahedron]. Mg has 6 O at 2.11 Å [MgO₆ octahedron]. W has 6 O at 1.93 Å [WO₆ octahedron]. O has 1 W at 1.93 Å, 1 Mg at 2.11 Å and 4 Ba at 2.85 Å. The shortest Ba–Mg distance is 3.49 Å and Ba–W 3.49 Å.", "Stability: no mode is imaginary at the wavevectors that were calculated, and the interpolation finds none between them, though it can miss a weak instability to a uniform strain.", "At Γ the optical modes are at 117 (×3), 121 (×3), 129 (×3), 254 (×3), 287 (×3), 326 (×3), 423 (×3), 567 (×2), 596 (×3) and 806 cm⁻¹. That is without the field of a longitudinal wave, which raises no mode above the highest. No mode elsewhere is higher.", "On the zone's boundary, where a wave doubles the cell, the lowest mode at each point is 78 cm⁻¹ at L and 87 cm⁻¹ at X. The softest has 64% of its kinetic energy on Ba and 28% on W, and moves the atoms mostly across the wavevector. Ba moves furthest.", "Branches, with each element's share of their kinetic energy: 24 from 0 to 470 cm⁻¹ (51% O, 25% Ba, 12% Mg, 12% W); 4 from 531 to 618 cm⁻¹ (97% O); 1 from 701 to 722 cm⁻¹ (95% O); 1 from 789 to 806 cm⁻¹ (99% O). The widest gap between them spans 83 cm⁻¹. The lowest gap runs from 470 to 531 cm⁻¹, and the frequency of its upper edge is 1.13 times that of its lower edge.", "The mean frequency is 317 cm⁻¹. By element it is 108 for Ba, 307 for Mg, 195 for W and 408 for O. At 298 K the root-mean-square displacement along one axis is 0.077 Å for Ba, 0.071 Å for Mg, 0.054 Å for W and 0.084 Å for O.", "The zero-point energy is 58.9 meV per atom, and the vibrational free energy, with it, is 26 meV per atom at 298 K, −71 at 600 K and −256 at 1000 K. At 298 K the entropy is 22.7 and the heat capacity at constant volume 20.0 J/(K·mol of atoms), which is 80% of 3R. These leave out anharmonicity and thermal expansion.", "Along (ζ, 0, 0), ζ = 0: 0 (×3), 117 (×3), 121 (×3), 129 (×2), 152, 254 (×3), 287 (×2), 326 (×3), 423 (×3), 453, 567 (×2), 596 (×2), 703, 806; ζ = 1/2: 63 (×2), 101, 105 (×3), 132 (×2), 136, 167, 179 (×2), 267 (×2), 275, 290 (×2), 292, 343 (×2), 412 (×2), 442, 448, 571, 587, 591 (×2), 704, 799; ζ = 1: 87 (×2), 92, 93 (×2), 135 (×2), 146, 147, 148, 248 (×2), 256 (×2), 274, 289 (×2), 293, 378 (×2), 386 (×2), 447, 459, 575, 585 (×2), 609, 701, 789.", "Along (ζ, ζ, 0), ζ = 0: as above; ζ = 1/2: 72, 78, 94, 98, 106, 120, 138, 140, 161, 179, 186, 192, 244, 283, 283, 294, 301, 329, 337, 355, 391, 408, 445, 455, 532, 582, 592, 618, 714, 796; ζ = 1: 87 (×2), 92, 93 (×2), 135 (×2), 146, 147, 148, 248 (×2), 256 (×2), 274, 289 (×2), 293, 378 (×2), 386 (×2), 447, 459, 575, 585 (×2), 609, 701, 789.", "Along (ζ, ζ, ζ), ζ = 0: as above; ζ = 1/4*: 52 (×2), 94, 103, 110 (×2), 136 (×2), 148, 150, 158 (×2), 243, 274 (×2), 304 (×2), 322, 323 (×2), 416 (×2), 425, 461, 556 (×2), 604 (×2), 711, 802; ζ = 1/2: 78 (×2), 92, 100 (×2), 119, 139 (×2), 164, 180, 189 (×2), 224, 285 (×2), 314 (×2), 315, 337 (×2), 405 (×2), 428, 470, 532 (×2), 617 (×2), 722, 797."]}, "run_times": {"this_calculation": ["PBEsol single point, 15 runs: from 1 s (10 atoms, 4×4×4 k-mesh) to 15 s (20 atoms, 64 k-points) on 4 vCPUs (AMD EPYC), summing to 2.5 min.", "PBEsol single point, 12 runs (40 atoms, 32 k-points): 9 to 24 s each on 16 vCPUs (AMD EPYC), summing to 2.5 min.", "PBEsol relaxation (10 atoms, 4×4×4 k-mesh, 5 steps): 5 s on 4 vCPUs (AMD EPYC).", "PBEsol single point with band energies, 2 runs (10 atoms, 4×4×4 k-mesh): 2 s (bands at 6 k-points) and 3 s (bands at 33 k-points) on 4 vCPUs (AMD EPYC).", "PBEsol DFPT permittivity and Born charges with their ground state (10 atoms, 5×5×5 k-mesh, 6×6×6 k-mesh for the field's response in a reduced basis): 29 s on 4 vCPUs (AMD EPYC).", "phonopy, phonon spectrum and thermal properties from given force constants (10 atoms): 2 s on 4 vCPUs (AMD EPYC).", "phonopy, phonon dispersion from given force constants (10 atoms): 2 s on 4 vCPUs (AMD EPYC).", "Together these used 52 vCPU-minutes."]}}